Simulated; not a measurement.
{"formula": "CuPSe3", "space_group": "R-3", "property": "magnetic ground state among collinear orders", "method": {"name": "r²SCAN+rVV10", "program": "dft", "known_error": "On metals with no moment on V to Ni or in an f shell in our tests, it told rightly whether a magnet has a net moment or is an antiferromagnet in 4 of 7, gave moments to 7 of 18 that have no magnetic order, and made weak magnets' moments several times too large. Its competing phases and elements may have used any of our builds. Put on one zero, their energies agreed within 0.13 meV per atom in nine of ten, but about one magnetic run in fifty ended in another state."}, "notes": ["The moments are spins alone, and a site's is that within a sphere whose radius is about 0.4 of its atom's shortest bond."], "caution": "Some of these results are doubtful; see the notes after them.", "values": {"magnetic_order": "antiferromagnetic", "kind_of_order_is_decided_in_this_method": false, "net_moment_μB_per_formula_unit": 0.0, "site_moments_μB": {"Cu": [0.24, -0.24], "Se": [0.07, -0.07, 0.0]}, "list_of_orders": [{"order": "the ground state's order (spins opposed in 2/3 of the Cu–Cu pairs at 3.56 Å and none at 6.60 Å)", "energy_meV_per_magnetic_atom": -2.5}, {"order": "spins opposed in 2/3 of the Cu–Cu pairs at 3.56 Å and all at 6.60 Å", "energy_meV_per_magnetic_atom": -2.3}, {"order": "spins opposed in none of the Cu–Cu pairs at 3.56 Å and all at 6.60 Å", "energy_meV_per_magnetic_atom": -0.6}, {"order": "parallel spins", "energy_meV_per_magnetic_atom": 0}]}, "structure": {"cell": {"a": 6.165, "c": 19.778}, "sites": [["Cu", "6c", 0, 0, 0.1668], ["P", "6c", 0, 0, 0.4439], ["Se", "18f", 0.0005, 0.3459, 0.5823]], "relaxed_in": "r²SCAN+rVV10", "starting_structure": "a calculated one from the Open Quantum Materials Database"}, "ground_state": {"method": "r²SCAN+rVV10", "program": "dft", "energy_above_hull_meV_per_atom": 5}, "notes_on_the_results": {"notes": ["By their coarse meshes of k-points, the list's energies can be several meV off.", "The magnetic order is undecided, since the lowest states are too close to rank with confidence. One of them has a net moment of 0.8 μB per formula unit, and the values are for another. Spins are opposed in 2/3 of the Cu–Cu pairs at 3.56 Å. The spins form alternating (110) layers, 3.1 Å apart. DFT often gives a metal weak moments that the real one lacks, so this one's may not be real.", "This is the lowest state found from 13 collinear starts. The list's distances and energies, per Cu, are from rougher runs with fewer k-points, on the structure relaxed from parallel spins. With the two compared states relaxed and with the full k-points, this state lies 2.7 meV per Cu below parallel spins. The list leaves out the state without moments, which lies at +6.3.", "In its magnetic order, a distortion strains the crystal by up to 0.6% and shifts atoms by up to 0.02 Å, which is averaged out in the structure that is given. Before that averaging, Cu has 6 Se at 2.56 to 2.62 Å."]}}